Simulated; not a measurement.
{"reaction": "Ti(NMe2)3(OiPr) → Ti(NMe2)2(OiPr) + NMe2", "what": "Loss of NMe2 from tris(dimethylamido)(isopropoxo)titanium as a radical, in the gas", "ligands": {"NMe2": "dimethylamido", "OiPr": "isopropoxo"}, "about": "Each species is calculated as one uncharged molecule in vacuum, in its lowest form found, whatever its form in a real solid, liquid or vapour. Molecules are chosen to fill series, and some have never been made.", "series": ["Loss of NMe2 from M(NMe2)3(OiPr) as a radical, in the gas", "Loss of X from Ti(OiPr)X3 as a radical, in the gas", "Loss of NMe2 from Ti(NMe2)3Z as a radical, in the gas", "Loss of NMe2 from Ti(NMe2)ₙ(OiPr)₄₋ₙ as a radical, in the gas"], "method": {"program": "The DFT code, in Gaussian basis sets, with all electrons and scalar relativity (X2C).", "structures": "Shapes, conformers and spins were searched with the learned potential OrbMol-v2. The lowest few of each spin were then relaxed in PBE0-D3(BJ), which also gave the harmonic vibrations. That used x2c-TZVPPall on C and H, and the energies' basis on other atoms.", "energies": "Single points on those structures, each with a search for lower electronic states, in x2c-TZVPPall (quadruple zeta from K on) with added diffuse functions, and with no counterpoise correction. Open shells are unrestricted, and so is a singlet where that lowers it. Each species has the spin that is lowest in ωB97M-V, which is the main method. ωB97M(2) is a double hybrid. Its second-order term can fail badly for a partly filled d shell, above all in the first row.", "CCSD(T)": "On restricted Hartree–Fock orbitals, in x2c-TZVPPall, plus MP2's change on going to x2c-QZVPPall with added diffuse functions. Hf to Hg instead have cc-pwCVTZ-PP and cc-pwCVQZ-PP, with core potentials. The valence is correlated, with any shells just under it, and the rest is frozen. It isn't extrapolated to a complete basis.", "thermal_terms": "An ideal gas at 1 bar, of rigid rotors with PBE0-D3(BJ)'s unscaled harmonic vibrations. The entropy of modes under about 100 cm⁻¹ is damped by Grimme's formula. Only one conformer counts, so entropies and free energies of floppy molecules are rough. All the methods share these terms, and the spin–orbit shift.", "charges_and_bond_orders": "Intrinsic charges and spin populations come from the DFT code's own form of intrinsic atomic orbitals, and bond orders are Wiberg–Mayer indices in similar orbitals.", "spin_orbit_coupling": "Only degenerate radicals' first-order lowering is counted, from their PBE0 orbitals, or for a free atom from the DFT code's built-in PBE atom."}, "check_against_measurements": "This reaction counts as unchecked, as the check had too few cases like it. On 30 measured transition metals' bond enthalpies (nearly all to F, Cl or methyl, and none of them to Zr or Hf), ωB97M-V is off by a mean of 18 kJ/mol (4.8%), and passes the marks that were set beforehand.", "check_of_the_search": "Of 139 random reactions that were searched again, with 2.5 times the effort and other random starts, 0 of 263 species and 2 of 32 saddles came out over 4 kJ/mol lower. The largest fall in a barrier was 41 kJ/mol (13%). The reaction enthalpies moved by a mean of 0.1 kJ/mol (0.04%). That leaves out 1 whose repeat hadn't ended.", "doubts": ["Some of these results are doubtful; see the notes after them."], "products_less_reactants": {"enthalpy_at_298_K_kJ_per_mol": {"ωB97M-V": 307.9, "PBE0-D3(BJ)": 308.3, "r²SCAN-D4": 318.4, "ωB97M(2)": 332.9, "CCSD(T)": 340.4}, "agreement": "The 5 values agree on its sign. They span 32 kJ/mol, or 11% of ωB97M-V's.", "its_parts_kJ_per_mol": {"ωB97M-V electronic energy": 318.5, "spin–orbit shift": 0.0, "PBE0-D3(BJ) zero-point energy": -12.6, "heating to 298 K": 2.0}, "PBE0-D3(BJ)_entropy_at_298_K_J_per_mol_K": 201, "ωB97M-V_Gibbs_energy_at_1_bar_kJ_per_mol": {"298 K": 248, "500 K": 207, "700 K": 166}, "D3(BJ)_dispersion's_part_of_PBE0's_value_kJ_per_mol": 25.7}, "the_broken_bond_in_PBE0-D3(BJ)": {"ligand": "NMe2", "distances_Å": {"Ti–N": 1.899}, "bond_order": 0.96, "relaxed_force_constant_N_per_m": 307, "ligand's_intrinsic_charge_e": -0.32, "ligand's_Bader_charge_e": -0.52, "electronic_energy_to_part_the_unrelaxed_fragments_kJ_per_mol": 352, "their_relaxation_afterwards_kJ_per_mol": {"the rest": -32, "the ligand": -1}}, "ceilings_on_the_rate": {"method": "A rough ceiling, as no path was searched: the equilibrium constant, times the rate at which the two products would rejoin if every collision of hard spheres 5 Å across did so, and at most kT/h. A barrier to rejoining, a change of spin or the need to line up makes the real rate lower, perhaps by powers of ten. It's the forward rate alone, in the high-pressure limit, so a small molecule at a reactor's pressure can be far slower, and a surface far faster. The rates aren't checked against measurements, and an error of 10 kJ/mol changes one 8-fold at 300 °C. The methods share their entropies, whose error can be tenfold too, and isn't in the spread.", "200 °C": {"log10_of_the_rate_per_s": {"ωB97M-V": -13.6, "PBE0-D3(BJ)": -13.7, "r²SCAN-D4": -14.8, "ωB97M(2)": -16.4, "CCSD(T)": -17.2}, "spread_across_methods_in_powers_of_ten": 3.6, "in_ωB97M-V": {"set_by": "the products' parting", "ΔH_kJ_per_mol": 306, "log10_of_the_prefactor_of_exp(−ΔH/RT)_per_s": 20.2}}, "300 °C": {"log10_of_the_rate_per_s": {"ωB97M-V": -7.7, "PBE0-D3(BJ)": -7.7, "r²SCAN-D4": -8.7, "ωB97M(2)": -10.0, "CCSD(T)": -10.7}, "spread_across_methods_in_powers_of_ten": 3.0, "in_ωB97M-V": {"set_by": "the products' parting", "ΔH_kJ_per_mol": 305, "log10_of_the_prefactor_of_exp(−ΔH/RT)_per_s": 20.1}}, "400 °C": {"log10_of_the_rate_per_s": {"ωB97M-V": -3.6, "PBE0-D3(BJ)": -3.6, "r²SCAN-D4": -4.4, "ωB97M(2)": -5.5, "CCSD(T)": -6.1}, "spread_across_methods_in_powers_of_ten": 2.5, "in_ωB97M-V": {"set_by": "the products' parting", "ΔH_kJ_per_mol": 304, "log10_of_the_prefactor_of_exp(−ΔH/RT)_per_s": 20.0}}}, "species": [{"species": "Ti(NMe2)3(OiPr)", "name": "tris(dimethylamido)(isopropoxo)titanium", "formula": "C9H25N3OTi", "spin": "singlet", "starts_relaxed": {"by the learned potential": 40, "by DFT, until clearly higher": 2}, "in_PBE0-D3(BJ)": {"bonds_to_the_centre": [{"ligand": "NMe2", "count": 3, "distances_Å": {"Ti–N": 1.899}, "bond_order": 0.96, "relaxed_force_constant_N_per_m": 307, "ligand's_intrinsic_charge_e": -0.32}, {"ligand": "OiPr", "count": 1, "distances_Å": {"Ti–O": 1.805}, "bond_order": 0.92, "relaxed_force_constant_N_per_m": 329, "ligand's_intrinsic_charge_e": -0.41}], "angles_degrees": {"N–Ti–N": [106, 107, 109], "N–Ti–O": [111, 113]}, "centre's_charge_e": {"intrinsic": 1.35, "Bader": 2.16}, "dipole_moment_D": 0.48, "highest_filled_level_eV": -5.86, "orbital_gap_eV": 5.51, "zero_point_energy_kJ_per_mol": 899.6, "entropy_at_298_K_J_per_mol_K": 639, "strongest_harmonic_infrared_bands_[cm⁻¹,km/mol]": [[602, 196], [995, 409], [1210, 349], [1218, 180], [2967, 699]], "atoms_Å": "Ti 0.000 0.000 0.000; C -2.242 -1.241 1.352; N -0.960 -0.604 1.523; C -0.583 -0.479 2.904; H -2.509 -1.300 0.294; H -3.041 -0.689 1.867; H -2.240 -2.265 1.754; H -0.490 -1.463 3.388; H -1.329 0.091 3.478; H 0.377 0.030 2.994; C 1.388 -2.663 0.000; N 1.055 -1.429 -0.658; C 1.558 -1.363 -2.006; H 0.994 -3.532 -0.547; H 0.974 -2.681 1.008; H 2.477 -2.797 0.076; H 2.656 -1.429 -2.030; H 1.167 -2.182 -2.627; H 1.274 -0.422 -2.483; C 2.664 1.334 0.577; N 1.228 1.311 0.606; C 0.660 2.525 1.136; H 3.044 2.161 -0.042; H 3.084 1.468 1.585; H 3.049 0.399 0.171; H -0.432 2.469 1.157; H 0.937 3.406 0.538; H 0.996 2.711 2.167; C -0.613 2.498 -2.663; C -1.688 1.582 -2.107; C -2.760 2.353 -1.358; O -1.122 0.618 -1.272; H 0.142 1.921 -3.201; H -0.118 3.032 -1.848; H -1.040 3.231 -3.350; H -2.163 1.054 -2.946; H -2.313 2.915 -0.534; H -3.268 3.058 -2.019; H -3.501 1.669 -0.944"}}, {"species": "Ti(NMe2)2(OiPr)", "name": "bis(dimethylamido)(isopropoxo)titanium", "formula": "C7H19N2OTi", "spin": "doublet", "⟨S²⟩_in_ωB97M-V": 0.753, "starts_relaxed": {"by the learned potential": 32, "by DFT, until clearly higher": 2}, "in_PBE0-D3(BJ)": {"bonds_to_the_centre": [{"ligand": "NMe2", "count": 2, "distances_Å": {"Ti–N": 1.912}, "bond_order": 0.95, "relaxed_force_constant_N_per_m": 288, "ligand's_intrinsic_charge_e": -0.37}, {"ligand": "OiPr", "count": 1, "distances_Å": {"Ti–O": 1.793}, "bond_order": 0.97, "relaxed_force_constant_N_per_m": 381, "ligand's_intrinsic_charge_e": -0.41}], "angles_degrees": {"N–Ti–N": [123], "N–Ti–O": [118, 119]}, "centre's_charge_e": {"intrinsic": 1.16, "Bader": 1.79}, "centre's_intrinsic_spin_population": 1.1, "dipole_moment_D": 0.19, "highest_filled_level_eV": -4.78, "orbital_gap_eV": 4.1, "zero_point_energy_kJ_per_mol": 684.3, "entropy_at_298_K_J_per_mol_K": 561, "strongest_harmonic_infrared_bands_[cm⁻¹,km/mol]": [[606, 197], [994, 242], [1220, 550], [2970, 503], [3005, 182]], "atoms_Å": "Ti 0.000 0.000 0.000; C -1.549 -2.277 1.040; N -1.201 -1.484 -0.113; C -1.887 -1.931 -1.297; H -1.281 -3.334 0.899; H -1.027 -1.919 1.930; H -2.629 -2.239 1.247; H -1.659 -1.292 -2.153; H -2.977 -1.910 -1.160; H -1.611 -2.961 -1.565; C 0.644 0.434 -2.888; N 0.679 0.920 -1.533; C 1.332 2.202 -1.439; H 0.061 1.096 -3.546; H 0.199 -0.562 -2.940; H 1.655 0.359 -3.313; H 1.362 2.549 -0.404; H 0.810 2.967 -2.031; H 2.368 2.157 -1.806; C -0.515 1.230 3.702; C 0.760 1.102 2.890; C 1.473 2.433 2.738; O 0.470 0.568 1.634; H -1.010 0.262 3.792; H -0.302 1.604 4.705; H -1.203 1.922 3.211; H 1.434 0.402 3.403; H 1.751 2.840 3.712; H 2.380 2.314 2.143; H 0.821 3.153 2.237"}}, {"species": "NMe2", "name": "dimethylaminyl radical", "formula": "C2H6N", "smiles": "C[N]C", "spin": "doublet", "⟨S²⟩_in_ωB97M-V": 0.754}], "notes_on_the_results": {"doubts": ["ωB97M-V's reaction energy is 32 kJ/mol below CCSD(T)'s 351 (both electronic), so the main value is unsure."]}, "run_times": ["search over shapes, conformers and spins, with the learned potential OrbMol-v2, 3 runs (9 to 39 atoms): 11 to 445 s each on 4 vCPUs (AMD EPYC).", "PBE0-D3(BJ) relaxations and vibrations, in the DFT code, 2 runs (30 to 39 atoms): 714 to 884 s each on 16 vCPUs (AMD EPYC).", "single points in four functionals, with PBE0's charges and bond orders, in the DFT code, 2 runs (30 to 39 atoms): 408 to 452 s each on 16 vCPUs (AMD EPYC).", "PBE0-D3(BJ) relaxations and vibrations, in the DFT code (9 atoms): 16 s on 4 vCPUs (AMD EPYC).", "single points in four functionals, with PBE0's charges and bond orders, in the DFT code (9 atoms): 31 s on 4 vCPUs (AMD EPYC).", "CCSD(T) in a triple-zeta basis, and MP2 in a quadruple-zeta one, in the DFT code, 2 runs (30 to 39 atoms): 105 to 162 s each on one H200.", "CCSD(T) in a triple-zeta basis, and MP2 in a quadruple-zeta one, in the DFT code (9 atoms): 28 s on 8 vCPUs (AMD EPYC).", "PBE0-D3(BJ) single points of the two unrelaxed fragments, in the DFT code (30 atoms): 35 s on 16 vCPUs (AMD EPYC)."]}